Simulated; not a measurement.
{"formula": "AgCuZnF6", "space_group": "P-31c", "property": "relaxed structure and formation energy", "method": {"name": "r²SCAN", "program": "dft", "known_error": "On oxides and halides in our tests, it missed measured formation enthalpies by 0.07 eV per atom and volumes by 1% on average. Its competing phases and elements may have used any of our builds. Put on one zero, their energies agreed within 0.13 meV per atom in nine of ten, but about one magnetic run in fifty ended in another state."}, "notes": ["A learned potential took the relaxation's first steps, and DFT finished it. No distortion of lower symmetry was looked for, except any that an order of spins or orbitals brings, so the crystal may be unstable against one.", "The hull is built from a list of measured and predicted phases of these elements, in the same method. Most of those were relaxed by a learned potential and then loosely by DFT, which in a few left the potential's cell as it was.", "In our tests the cohesive energies of 22 transition metals missed by 0.4 eV per atom on average, and a compound carries its elements' errors in proportion.", "The formation energy is relative to fcc Ag, fcc Cu, hcp Zn and F₂ molecules.", "Our list of phases has no other structure of this formula, so none was compared.", "r²SCAN can choose the wrong magnetic order, or give one to a crystal that really has none."], "caution": "Some of these results are doubtful; see the notes after them.", "structure": {"cell": {"a": 5.212, "c": 9.855}, "sites": [["Ag", "2b", 0, 0, 0], ["Cu", "2c", "1/3", "2/3", 0.25], ["Zn", "2d", "2/3", "1/3", 0.25], ["F", "12i", 0.0158, 0.3693, 0.1423]], "relaxed_in": "r²SCAN", "before_relaxation": {"source": "a calculated one from the Alexandria database", "space_group": "P-31c", "cell": {"a": 5.316, "c": 9.868}, "sites": [["Ag", "2b", 0, 0, 0], ["Cu", "2c", "1/3", "2/3", 0.25], ["Zn", "2d", "2/3", "1/3", 0.25], ["F", "12i", 0.0134, 0.3657, 0.1406]]}}, "values": {"formation_energy_eV_per_atom": -1.906, "energy_above_hull_meV_per_atom": 17, "cohesive_energy_eV_per_atom": 3.41, "band_gap_eV": 0.43, "gap_is_direct": true, "least_direct_gap_eV": 0.43, "density_g_per_cm3": 5.02, "volume_Å3_per_atom": 12.88, "magnetic_order": "antiferromagnetic", "kind_of_order_is_decided_in_this_method": true, "net_moment_μB_per_formula_unit": 0.0, "dimensions_of_bonding": 3, "is_polar": false, "nearest_neighbours_Å": {"Cu–F": 1.92, "Zn–F": 2.03, "Ag–F": 2.35}, "neighbours": {"Ag": "6 F at 2.35 Å [AgF₆ octahedron]", "Cu": "6 F at 1.92 Å [CuF₆ octahedron, angles 84 to 93°]", "Zn": "6 F at 2.03 Å [ZnF₆ octahedron, angles 78 to 95°]", "F": "1 Cu at 1.92 Å, 1 Zn at 2.03 Å (Cu–F–Zn 99°) and 1 Ag at 2.35 Å"}, "shortest_distances_of_other_pairs_Å": {"Cu–Zn": 3.01, "Ag–Cu": 3.89, "Ag–Zn": 3.89}, "lowest_mixture_of_other_formulas": [{"formula": "Ag3CuF8", "space_group": "R-3m", "share_of_atoms": 0.444, "formation_energy_eV_per_atom": -1.467, "structure_is_by_analogy": true}, {"formula": "ZnF2", "space_group": "P4_2/mnm", "share_of_atoms": 0.333, "formation_energy_eV_per_atom": -2.591, "structure_is_from": "the Materials Project"}, {"formula": "CuF2", "space_group": "P2_1/c", "share_of_atoms": 0.222, "formation_energy_eV_per_atom": -1.833, "structure_is_from": "the Materials Project"}], "energy_above_that_mixture_meV_per_atom": 17}, "notes_on_the_results": {"notes": ["Through its 6 F, Ag shares corners with 6 Cu and 6 Zn. Through its 6 F, Cu shares edges with 3 Zn, and corners with 6 Ag. Through its 6 F, Zn shares edges with 3 Cu, and corners with 6 Ag.", "The band gap is direct, at a point near k = (0.34, 0.33, 0.23). Here k is in the reciprocal axes of the conventional cell.", "Without a U, the gap in r²SCAN of a compound with moments on an open d shell can be several times too narrow."]}, "run_times": {"relaxation_and_ground_state": ["The learned potential PET-MAD, first guess at the structure, which DFT may not use (18 atoms): 11 s on 4 vCPUs (AMD EPYC).", "r²SCAN single point, 5 runs (18 atoms): from 11 s (108 k-points, light settings) to 30 s (108 k-points, spin-polarised, light settings) on 4 vCPUs (AMD EPYC), summing to 99 s.", "r²SCAN single point, 7 runs (spin-polarised): from 13 s (18 atoms, 192 k-points) to 26 s (36 atoms, 48 k-points, light settings) on 16 vCPUs (AMD EPYC), summing to 2.0 min.", "r²SCAN relaxation (18 atoms, 108 k-points, spin-polarised, 7 steps): 16 s on 16 vCPUs (AMD EPYC).", "r²SCAN single point with band energies, 3 runs (18 atoms, 196 k-points, spin-polarised): from 19 s (bands at 24 k-points) to 31 s (bands at 74 k-points) on 16 vCPUs (AMD EPYC), summing to 70 s.", "Together these used 63 vCPU-minutes."]}}